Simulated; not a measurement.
{"formula": "C18H20N4NiO6", "space_group": "P-1", "property": "electric field gradients and quadrupole couplings", "method": {"name": "r²SCAN+rVV10", "program": "our DFT code", "known_error": "In our tests on 74 crystals, none a known magnet or with a U, 83 quadrupole couplings lay typically 10% from the measured ones, but small ones can be far off, and in four salts with nearly degenerate d orbitals Fe's Mössbauer splittings were mostly 1.6 to 3 times too large."}, "notes": ["The gradients are for atoms at rest. Vzz is the tensor's principal value of largest size. A coupling is the size of eQVzz/h, for the isotope's tabulated quadrupole moment Q (Stone, IAEA, INDC(NDS)-0833, 2021). A site's number counts its element's sites in the structure's order.", "The gradient at Ni is less sure than the known error says. In our repeats of gradients over 0.3 × 10²¹ V/m² that passed our other checks, our DFT code's and VASP's sizes differed by over a quarter at 17 of 48 sites of Ni and 12 of 44 of Ir, against 4% of all others.", "The gradients are those of the magnetic state, whose order, uneven filling of the orbitals or slight distortion can give a site a gradient or an asymmetry that the structure's symmetry forbids. Where it makes a site's atoms differ, the largest is given. An NQR line leaves out the hyperfine field of that order, which would split it.", "Our tests had no ²H, and no ¹⁴N in a molecule. Where water or a CH₃, NH₃ or NH₄ group turns, a measured coupling is an average, and can be far smaller.", "The remaining notes are on the crystal's structure and ground state.", "Without a U, the gap in r²SCAN+rVV10 of a compound with moments on an open d shell can be several times too narrow.", "r²SCAN+rVV10 can choose the wrong magnetic order, or give one to a crystal that really has none."], "caution": "Some of these results are doubtful; see the notes after them.", "values": {"sites": {"N1": {"Vzz_1e21_V_per_m2": -4.9, "asymmetry": 0.74, "Vzz_axis": "at 51° to its shortest bond (to C)", "isotope": "14N", "quadrupole_coupling_size_MHz": 2.42, "highest_NQR_line_MHz": 2.27}, "N2": {"Vzz_1e21_V_per_m2": -5.23, "asymmetry": 0.39, "Vzz_axis": "at 90° to the line to its nearest atom, an H", "isotope": "14N", "quadrupole_coupling_size_MHz": 2.58, "highest_NQR_line_MHz": 2.19}, "H1": {"Vzz_1e21_V_per_m2": 2.89, "asymmetry": 0.06, "isotope": "2H", "quadrupole_coupling_size_MHz": 0.2, "highest_NQR_line_MHz": 0.153}, "H2": {"Vzz_1e21_V_per_m2": 2.74, "asymmetry": 0.09, "isotope": "2H", "quadrupole_coupling_size_MHz": 0.189, "highest_NQR_line_MHz": 0.146}, "H3": {"Vzz_1e21_V_per_m2": 2.88, "asymmetry": 0.12, "isotope": "2H", "quadrupole_coupling_size_MHz": 0.199, "highest_NQR_line_MHz": 0.156}, "H4": {"Vzz_1e21_V_per_m2": 2.92, "asymmetry": 0.09, "isotope": "2H", "quadrupole_coupling_size_MHz": 0.202, "highest_NQR_line_MHz": 0.156}, "H5": {"Vzz_1e21_V_per_m2": 3.66, "asymmetry": 0.1, "isotope": "2H", "quadrupole_coupling_size_MHz": 0.253, "highest_NQR_line_MHz": 0.196}, "H6": {"Vzz_1e21_V_per_m2": 2.93, "asymmetry": 0.08, "isotope": "2H", "quadrupole_coupling_size_MHz": 0.202, "highest_NQR_line_MHz": 0.156}, "H7": {"Vzz_1e21_V_per_m2": 3.01, "asymmetry": 0.16, "isotope": "2H", "quadrupole_coupling_size_MHz": 0.208, "highest_NQR_line_MHz": 0.164}, "H8": {"Vzz_1e21_V_per_m2": 2.66, "asymmetry": 0.02, "isotope": "2H", "quadrupole_coupling_size_MHz": 0.184, "highest_NQR_line_MHz": 0.139}, "H9": {"Vzz_1e21_V_per_m2": 2.96, "asymmetry": 0.08, "isotope": "2H", "quadrupole_coupling_size_MHz": 0.204, "highest_NQR_line_MHz": 0.158}, "H10": {"Vzz_1e21_V_per_m2": 2.75, "asymmetry": 0.01, "isotope": "2H", "quadrupole_coupling_size_MHz": 0.19, "highest_NQR_line_MHz": 0.143}, "Ni": {"Vzz_1e21_V_per_m2": -5.32, "asymmetry": 0.52, "isotope": "61Ni", "quadrupole_coupling_size_MHz": 20.8, "highest_NQR_line_MHz": 10.9}, "C1": {"Vzz_1e21_V_per_m2": 2.42, "asymmetry": 0.28}, "C2": {"Vzz_1e21_V_per_m2": -2.22, "asymmetry": 0.28}, "C3": {"Vzz_1e21_V_per_m2": 2.82, "asymmetry": 0.12}, "C4": {"Vzz_1e21_V_per_m2": -2.37, "asymmetry": 0.48}, "C5": {"Vzz_1e21_V_per_m2": -2.64, "asymmetry": 0.12}, "C6": {"Vzz_1e21_V_per_m2": 2.54, "asymmetry": 0.14}, "C7": {"Vzz_1e21_V_per_m2": 2.35, "asymmetry": 0.33}, "C8": {"Vzz_1e21_V_per_m2": 3.97, "asymmetry": 0.45}, "C9": {"Vzz_1e21_V_per_m2": -0.96, "asymmetry": 0.69}, "O1": {"Vzz_1e21_V_per_m2": -11.9, "asymmetry": 0.87, "isotope": "17O", "quadrupole_coupling_size_MHz": 7.39, "highest_NQR_line_MHz": 2.0}, "O2": {"Vzz_1e21_V_per_m2": -12.2, "asymmetry": 0.57, "isotope": "17O", "quadrupole_coupling_size_MHz": 7.56, "highest_NQR_line_MHz": 2.15}, "O3": {"Vzz_1e21_V_per_m2": -12.0, "asymmetry": 0.73, "isotope": "17O", "quadrupole_coupling_size_MHz": 7.45, "highest_NQR_line_MHz": 2.06}}}, "structure": {"cell": {"a": 6.825, "b": 8.489, "c": 8.704, "alpha": 100.89, "beta": 112.64, "gamma": 103.88}, "sites": [["N", "2i", 0.1317, 0.9873, 0.2497], ["N", "2i", 0.2637, 0.0652, 0.5393], ["H", "2i", 0.0715, 0.6474, 0.0701], ["H", "2i", 0.1674, 0.4453, 0.2361], ["H", "2i", 0.2752, 0.9765, 0.9022], ["H", "2i", 0.1806, 0.2366, 0.3939], ["H", "2i", 0.3148, 0.8494, 1.0087], ["H", "2i", 0.3166, 0.5347, 0.558], ["H", "2i", 0.3175, 0.1371, 0.6658], ["H", "2i", 0.3006, 0.526, 0.8607], ["H", "2i", 0.3748, 0.8263, 0.7245], ["H", "2i", 0.4843, 0.5354, 0.1735], ["Ni", "1a", 0, 0, 0], ["C", "2i", 0.1362, 0.6854, 0.2113], ["C", "2i", 0.1675, 0.8495, 0.3051], ["C", "2i", 0.1893, 0.5737, 0.3052], ["C", "2i", 0.191, 0.1116, 0.393], ["C", "2i", 0.2514, 0.8978, 0.4887], ["C", "2i", 0.2735, 0.6242, 0.4882], ["C", "2i", 0.3067, 0.7871, 0.5834], ["C", "2i", 0.3778, 0.2769, 0.0151], ["C", "2i", 0.4787, 0.5363, 0.9233], ["O", "2i", 0.1944, 0.8764, 0.9249], ["O", "2i", 0.2463, 0.2339, 0.0804], ["O", "2i", 0.4009, 0.1733, 0.9019]], "relaxed_in": "r²SCAN+rVV10", "starting_structure": "a measured one from the Crystallography Open Database"}, "ground_state": {"method": "r²SCAN+rVV10", "program": "our DFT code", "energy_above_hull_meV_per_atom": 132, "magnetic_order": "ferromagnetic", "kind_of_order_is_decided_in_this_method": false}, "notes_on_the_results": {"notes": ["By Löwdin's projections, N1's p orbital along the axis of Vzz holds 1.52 electrons, and the two across it 1.23 each on average; N2's p orbital along the axis of Vzz holds 1.52 electrons, and the two across it 1.25 each on average. These counts move charge from anions to cations, so they compare only between sites with like neighbours, and to about 0.03 electron. In our tests such counts followed large changes of a gradient, but not always those of about 10%.", "Where the asymmetry is near 1, Vzz's sign and axis say little.", "The remaining notes are on the crystal's structure and ground state.", "The magnetic order is undecided, since the lowest states are too close to rank with confidence.", "The gap depends on the order: in r²SCAN+rVV10 and on the same k-points, another state, with opposed spins and no net moment, has a gap that is 0.14 eV wider."]}, "run_times": {"this_property": ["Our DFT code, r²SCAN+rVV10 single point with electric field gradients (49 atoms, 112 k-points, spin-polarised): 70 s on 16 vCPUs (AMD EPYC).", "Our DFT code, r²SCAN+rVV10 single point (49 atoms, 112 k-points, spin-polarised): 84 s on 16 vCPUs (AMD EPYC).", "Together these used 41 vCPU-minutes."]}}